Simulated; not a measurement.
{"formula": "SrSc2Se4", "space_group": "P2/m", "property": "orbital make-up of the electronic states", "method": {"name": "r²SCAN+rVV10, with Löwdin's projections of the states", "program": "our DFT code", "known_error": "In our tests on 61 crystals, our DFT code and VASP agreed within 0.05 eV on a centre and 1 point on a share nine times in ten, but another choice of orbitals often changes a share by 10 to 60% of itself, and typically moves a centre by 0.1 eV, or by 0.3 for an early metal's d and 0.7 for a metal's p."}, "notes": ["Our DFT code projects the states on free atoms' orbitals, made orthogonal by Löwdin's method, and our own script averages over energy, so counts and shares are approximate.", "A shell's centre is the mean energy of the middle 80% of its filled states, over all its element's atoms, and its marks are the means around their 10% and 90% points. Its count includes its share of the bonds, so a formally empty shell has one too.", "Energies are from the valence-band top, and states are counted down to −17 eV. A shell may have gaps between its marks, so its centre is a mean and needn't be a level. Weight in a distant band can pull a mark far out, and the centre too.", "The shares of the highest filled and the lowest empty state are means over any states that are degenerate with them. Those within 0.3 eV can differ, since a flatter band nearby can outweigh that state.", "The rest of the states lies in shells that aren't named, such as most elements' outer s, or in no orbital, as between the atoms. Most metals' empty p shells aren't projected on, so their neighbours' counts and shares take in part of that weight.", "The empty d shell of Sr is projected on for the shares, and not for the counts.", "The d shells of Sr and Sc are wide enough to take in part of the neighbours' states, so their weight in the filled states can be too high.", "These states are calculated without spin–orbit coupling, which would split Se 4p."], "caution": "The crystal's structure or ground state is in some doubt; see the notes after the results.", "values": {"filled_shells": {"Sc 3d": {"electrons_per_atom": 1.6, "centre_eV": null, "lower_mark_eV": null, "upper_mark_eV": -1.3}, "Se 4p": {"electrons_per_atom": 4.9, "centre_eV": -2.27, "lower_mark_eV": -3.6, "upper_mark_eV": -0.9}}, "shares_within_0.3_eV_of_the_valence_band_top_percent": {"Se 4p": 94, "Sc 3d": 3, "Sr 4d": 1, "the rest": 2}, "shares_within_0.3_eV_of_the_conduction_band_bottom_percent": {"Sc 3d": 70, "Sr 4d": 22, "Se 4p": 4, "the rest": 4}, "shares_of_the_highest_filled_state_percent": {"Se 4p": 99, "the rest": 1}, "shares_of_the_lowest_empty_state_percent": {"Sc 3d": 67, "Sr 4d": 27, "Se 4p": 2, "the rest": 4}}, "structure": {"cell": {"a": 6.653, "b": 3.971, "c": 7.437, "beta": 107.2}, "sites": [["Sr", "1a", 0, 0, 0], ["Sc", "1f", 0, 0.5, 0.5], ["Sc", "1g", 0.5, 0, 0.5], ["Se", "2m", 0.2393, 0, 0.7101], ["Se", "2n", 0.2679, 0.5, 0.2836]], "relaxed_in": "r²SCAN+rVV10", "starting_structure": "a calculated one, made by putting other elements into a structure from the Materials Project or the Crystallography Open Database and relaxing it with the learned potential PET-OMat"}, "ground_state": {"method": "r²SCAN+rVV10", "program": "our DFT code", "energy_above_hull_meV_per_atom": 44, "magnetic_order": "none"}, "notes_on_the_results": {"notes": ["Part of Sc 3d lies far down, among the s bands, which pull its lower mark down to −8.2 eV, and can pull its centre too, which comes out at −2.48 eV, so neither is given as a value.", "The remaining notes are on the crystal's structure and ground state.", "The crystal lies 44 meV per atom above another structure of this formula, one built by analogy with a form of SrLu₂Se₄, in space group Pnma.", "At its size, the gap in r²SCAN+rVV10 is typically 20 to 40% too narrow, by our tests, and can be under half the real one."]}, "run_times": {"this_property": ["Our DFT code, r²SCAN+rVV10 single point with density of states, 2 runs (7 atoms, 112 k-points, 1,008-point k-mesh for the density of states): 21 to 23 s each on 16 vCPUs (AMD EPYC).", "Of these, the runs added for the analysis of the shells (methods run: r²SCAN+rVV10) used 5.6 vCPU-minutes.", "Of these, the runs added for the analysis of the band edges (methods run: r²SCAN+rVV10) used 6.1 vCPU-minutes.", "A calculation may also rest on runs that weren't added for it."]}}